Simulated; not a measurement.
{"formula": "In2SeS", "space_group": "R3m", "property": "spin–orbit splittings at the band edges", "method": {"name": "r²SCAN with spin–orbit coupling", "program": "dft", "known_error": "In our tests on 11 semiconductors with no atom heavier than tellurium, r²SCAN's split-off energies were typically 5% under the measured ones (in Carrier and Wei, arXiv:cond-mat/0403409), while its gaps are usually too narrow, and its spin splittings have had only one test against measurement (Sakano et al., arXiv:1205.3005)."}, "notes": ["The bands, and so the gap, were made self-consistent with spin–orbit coupling, with no atom moved.", "Coordinates of k are in the reciprocal axes of the conventional cell."], "caution": "Some of these results are doubtful; see the notes after them.", "structure": {"cell": {"a": 3.886, "c": 22.753}, "sites": [["In", "3a", 0, 0, 0], ["In", "3a", 0, 0, 0.1685], ["Se", "3a", 0, 0, 0.5751], ["S", "3a", 0, 0, 0.7754]], "relaxed_in": "r²SCAN+rVV10", "starting_structure": "a calculated one from the Alexandria database"}, "values": {"r²SCAN_gap_without_the_coupling_eV": 0.39, "r²SCAN_gap_with_the_coupling_eV": 0.27, "valence_top_at": "near k = (0.04, 0.04, 1.5)", "conduction_bottom_at": "near k = (0.31, 0.31, 1.5)", "valence_spin_splitting_meV": 44, "valence_spin_splitting_coefficient_α_eV_Å": 0.25, "conduction_spin_splitting_meV": 160}, "ground_state": {"method": "r²SCAN+rVV10", "program": "dft", "energy_above_hull_meV_per_atom": 105, "magnetic_order": "none"}, "notes_on_the_results": {"notes": ["r²SCAN's gap with the coupling, 0.27 eV, is well under HSE06's with spin–orbit coupling, 0.50, which can make the spin splittings many times too large.", "Without the coupling, neither edge is a threefold level that lies clear of the other bands, so no split-off energy is given.", "Spins at the valence edge: the band's two branches lie 44 meV apart. The edge lies 0.135 Å⁻¹ from the zone-boundary point k = (0, 0, 1.5), where time reversal makes them meet, and 35 meV higher than the band there. Near that point they part by 2αk, with a linear coefficient α of 0.25 eV Å across [0 0 1] and next to nothing along it. The spins circle round the point at right angles to k, in Rashba's pattern. Their component along any one axis makes up at most 50% of their squared length, with each direction of k weighted by its splitting squared.", "Spins at the conduction edge: the band's two branches lie 157 meV apart. The edge is a valley away from the k-points at which time reversal makes them meet, so it has no Rashba coefficient. Of such points the band comes nearest to the edge at the zone-boundary point k = (0, 0.5, 1), 106 meV higher, near which its branches part by 2αk, with α of 0.24 eV Å along [1 0 0], 0.09 roughly along [1 3 1], and next to nothing at right angles to both.", "The remaining notes are on the crystal's structure and ground state.", "In r²SCAN+rVV10, a gap as narrow as this crystal's is often half the real one, or less."]}, "run_times": {"this_property": ["r²SCAN single point, 2 runs (4 atoms): 2 s (100 k-points) and 4 s (400 k-points) on 4 vCPUs (Intel Xeon).", "r²SCAN single point with band energies, 3 runs (4 atoms, 256 k-points): from 6 s (bands at 38 k-points) to 10 s (bands at 151 k-points) on 4 vCPUs (Intel Xeon), summing to 23 s.", "r²SCAN+SOC single point with band energies (4 atoms, 196 k-points, with a search for the band edges): 43 s on 16 vCPUs (AMD EPYC).", "Together these used 13 vCPU-minutes."]}}